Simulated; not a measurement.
{"formula": "Cu3POSe3", "space_group": "Cm", "property": "Raman spectrum", "method": {"name": "harmonic modes at Γ, from force constants, Born charges and Raman tensors by perturbation theory in r²SCAN, with Placzek's formula for a powder's areas at 532 nm and 300 K, off resonance", "program": "The DFT code, with our own scripts for the modes, their symmetries and their areas", "known_error": "In our tests on 40 insulators, half of 110 measured Raman lines were met within 1.4%, and nine in ten within 7%; the line of largest area was the one that is measured strongest in 8 of 10 crystals (whose spectra we took from memory), and no efficiency was set against a measured one."}, "notes": ["Strongest means of largest area. Widths aren't calculated, and a narrow line may stand taller.", "Only a few kinds of bond are examined in naming a mode's motion, so it may also stretch others.", "Copper's filled 3d levels lie too high in r²SCAN, which often makes the gap far too narrow, so the electrons' response may be several times too large.", "Stability away from Γ wasn't calculated.", "The remaining notes are on the crystal's structure and ground state.", "r²SCAN binds monovalent Cu in oxides too weakly against divalent Cu and the metal, by about 0.1 eV for each Cu atom in our test against measurement. So it makes Cu₂O unstable against CuO and Cu, though the real one is stable.", "r²SCAN puts Cu's and Ag's filled d levels too high, so such a compound's gap is typically 0.6 to 1.1 eV too narrow, and can close."], "caution": "Some of these results are doubtful; see the notes after them.", "values": {"lines_allowed_by_symmetry": 21, "strongest_line_cm-1": 292, "strongest_line_percent_of_area": 35, "strongest_line_efficiency_1e-9_per_cm_per_sr": 17000, "total_efficiency_1e-9_per_cm_per_sr": 47000, "lines": [{"frequency_cm-1": 40, "symmetry": "A″", "area_percent_of_strongest": null, "kinetic_energy_and_motion": "Cu 56%, Se 43%"}, {"frequency_cm-1": 56, "symmetry": "A″", "area_percent_of_strongest": 11, "kinetic_energy_and_motion": "Cu 79%, Se 21%"}, {"frequency_cm-1": 62, "symmetry": "A′", "area_percent_of_strongest": 12, "kinetic_energy_and_motion": "Cu 90%"}, {"frequency_cm-1": 81, "symmetry": "A′", "area_percent_of_strongest": 2, "kinetic_energy_and_motion": "Cu 83%"}, {"frequency_cm-1": 95, "symmetry": "A′", "area_percent_of_strongest": 6, "kinetic_energy_and_motion": "Cu 61%, Se 29%"}, {"frequency_cm-1": 96, "symmetry": "A″", "area_percent_of_strongest": 3, "kinetic_energy_and_motion": "Cu 54%, Se 36%"}, {"frequency_cm-1": 138, "symmetry": "A′", "area_percent_of_strongest": 2, "kinetic_energy_and_motion": "Cu 58%, Se 32%"}, {"frequency_cm-1": 149, "symmetry": "A″", "area_percent_of_strongest": 3, "kinetic_energy_and_motion": "Cu 67%, Se 27%"}, {"frequency_cm-1": 163, "symmetry": "A′", "area_percent_of_strongest": 21, "kinetic_energy_and_motion": "Se 50%, Cu 37%"}, {"frequency_cm-1": 172, "symmetry": "A″", "area_percent_of_strongest": 9, "kinetic_energy_and_motion": "Se 66%, Cu 32%"}, {"frequency_cm-1": 179, "symmetry": "A′", "area_percent_of_strongest": 10, "kinetic_energy_and_motion": "Se 76%, Cu 20%"}, {"frequency_cm-1": 192, "symmetry": "A″", "area_percent_of_strongest": 18, "kinetic_energy_and_motion": "Se 66%, Cu 32%"}, {"frequency_cm-1": 213, "symmetry": "A′", "area_percent_of_strongest": 1, "kinetic_energy_and_motion": "Se 66%, Cu 28%"}, {"frequency_cm-1": 236, "symmetry": "A″", "area_percent_of_strongest": 3, "kinetic_energy_and_motion": "Se 58%, Cu 38%"}, {"frequency_cm-1": 241, "symmetry": "A′", "area_percent_of_strongest": 52, "kinetic_energy_and_motion": "Se 44%, O 36%"}, {"frequency_cm-1": 258, "symmetry": "A′", "area_percent_of_strongest": 3, "kinetic_energy_and_motion": "Se 47%, Cu 26%, O 25%"}, {"frequency_cm-1": 264, "symmetry": "A″", "area_percent_of_strongest": 26, "kinetic_energy_and_motion": "O 70%, Se 23%; stretches Cu–O"}, {"frequency_cm-1": 292, "symmetry": "A′", "area_percent_of_strongest": 100, "kinetic_energy_and_motion": "P 39%, O 36%, Se 22%; shifts PO groups"}, {"frequency_cm-1": 396, "symmetry": "A′", "area_percent_of_strongest": 2, "kinetic_energy_and_motion": "P 78%; turns PO groups"}, {"frequency_cm-1": 399, "symmetry": "A″", "area_percent_of_strongest": "<1", "kinetic_energy_and_motion": "P 77%; turns PO groups"}, {"frequency_cm-1": 998, "symmetry": "A′", "area_percent_of_strongest": 3, "kinetic_energy_and_motion": "O 63%, P 37%; stretches P–O"}], "optical_modes_by_where_symmetry_allows_them": {"Raman and infrared": "12A′ + 9A″"}, "mean_electronic_permittivity": 9.0}, "structure": {"cell": {"a": 8.215, "b": 7.454, "c": 6.353, "beta": 129.07}, "sites": [["Cu", "2a", 0, 0, 0], ["Cu", "4b", 0.1694, 0.282, 0.5932], ["P", "2a", 0.6441, 0, 0.1264], ["O", "2a", 0.5835, 0, 0.31], ["Se", "2a", 0.9981, 0, 0.364], ["Se", "4b", 0.0346, 0.264, 0.8372]], "relaxed_in": "r²SCAN", "starting_structure": "a calculated one from the Open Quantum Materials Database"}, "ground_state": {"method": "r²SCAN", "program": "dft", "energy_above_hull_meV_per_atom": 122, "magnetic_order": "none"}, "notes_on_the_results": {"notes": ["Its lines under 50 cm⁻¹ aren't counted among the strongest, in the shares or in the efficiencies. They lie close to the laser's own line, and their areas go nearly as the inverse square of an unsure frequency. As calculated, and in percent of the strongest line above 50 cm⁻¹, the area is 32 at 40 cm⁻¹.", "In the vibration at 292 cm⁻¹, with the largest move of an atom taken as 0.1 Å, the first-order changes of length include +0.07 Å for Cu–O (2.19 Å long), −0.05 to −0.04 Å for P–Se (2.28 Å long) and −0.01 to +0.02 Å for Cu–Se (2.32 to 2.44 Å long, and changing most at 2.32).", "For the three strongest lines above 50 cm⁻¹, the sites with at least 15% of the kinetic energy are: P (39%), O (36%) and Se2 (19%) in the A′ line at 292 cm⁻¹; O (36%), Se1 (25%) and Se2 (19%) in the A′ line at 241 cm⁻¹; O (70%) and Se2 (21%) in the A″ line at 264 cm⁻¹. An element's sites are numbered in the structure's order.", "With a least direct gap of only 0.74 eV in r²SCAN, the Raman strengths are rough, and in our test a gap of 1.2 eV gave ZnO the wrong strongest line. They grow fast as a gap narrows, so any error in the gap shows in them, and a laser of 2.33 eV that is near the real gap, or above it, gives other strengths, by resonance.", "Polar modes are given at their transverse frequencies, with only the Raman area that is scattered within about 15 cm⁻¹ of those. Their longitudinal and oblique waves scatter at other frequencies, up to 1019 cm⁻¹, and are left out of the lines, the total and the shares."]}, "run_times": {"this_property": ["r²SCAN DFPT Γ-point phonons, permittivity and Born charges with their ground state (8 atoms, 252 k-points, further k-points of its own for the field's response): 2.5 min on 16 vCPUs (AMD EPYC).", "r²SCAN DFPT Raman tensors and χ⁽²⁾ with their ground state (8 atoms, 4×4×4 k-mesh, 448-point k-mesh for the density and further k-points of its own for the field's response): 4.7 min on 16 vCPUs (AMD EPYC).", "Together these used 1.9 vCPU-hours."]}}